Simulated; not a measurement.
{"formula": "ZnS2", "space_group": "Pa-3", "property": "surface energy and band edges", "of": {"face": "(2 1 0)", "termination": "half a plane of Zn, with S at 0.80 Å beneath it as cut"}, "method": {"name": "r²SCAN on a slab, with HSE06 for the band edges that are marked so", "program": "dft", "known_error": "In our tests on ten faces, ionisation energies were on average 0.4 eV off in HSE06 and 0.8 in r²SCAN, and up to 1.1 and 1.7 too low (MgO), and seven faces' affinities 0.3 and 0.4 eV off on average, and up to 0.9 and 1.2; the surface energy is untested."}, "notes": ["The cut leaves half of one plane on each side, and a face that ends in a whole plane can have very different values.", "The cut breaks 12.6 Zn–S (2.52 Å) and 2.5 S–S (2.07 Å) bonds per nm², for the two new faces together.", "The slab is bare and stoichiometric. A learned potential (PET-OMat) chose its cut and starting positions, from which r²SCAN relaxed it, with its middle held. A reconstruction may have been missed.", "The remaining notes are on the crystal's structure and ground state.", "The gap in r²SCAN is typically 20 to 30% too narrow, by our tests."], "caution": "Some of these results are doubtful; see the notes after them.", "structure": {"cell": {"a": 5.949}, "sites": [["Zn", "4a", 0, 0, 0], ["S", "8c", 0.3994, 0.3994, 0.3994]], "relaxed_in": "r²SCAN", "starting_structure": "a calculated one from the Materials Project", "slab": {"atoms": 72, "thickness_A": 16.0, "surface_cell": {"a": 5.95, "b": 13.3, "gamma": 90.0}}}, "values": {"surface_energy_J_per_m2": 0.4, "ionisation_energy_eV": 5.53, "electron_affinity_eV": 3.72, "ionisation_energy_hse06_eV": 5.94, "electron_affinity_hse06_eV": 3.44, "gap_at_face_eV": 1.81, "tensile_surface_stress_averaged_over_directions_N_per_m": 0.2, "outer_atoms_move_out_from_slab_middle_A": {"Zn": -0.84}}, "ground_state": {"method": "r²SCAN", "program": "dft", "energy_above_hull_meV_per_atom": 145, "magnetic_order": "none"}, "notes_on_the_results": {"notes": ["Relaxing forms new S–S bonds of 2.04 Å in place of severed ones.", "It moves S atoms by up to 2.0 Å, so the values are of a face that has rearranged, and may no longer end as it was cut."]}, "run_times": {"this_property": ["The learned potential PET-OMat, first guess at the structure, which DFT may not use (12 atoms): 9 s on 4 vCPUs (AMD EPYC).", "The learned potential PET-OMat, screening and relaxations of candidate slabs, 3 runs (at most 128 atoms): from 62 s (1 face) to 7.9 min (9 faces) on 16 vCPUs, summing to 11 min.", "r²SCAN relaxation in a fixed cell, 8 runs (cell with vacuum): from 8 s (24 atoms, 9 k-points, 5 steps) to 47 s (72 atoms, 6 k-points, 8 steps) on 16 vCPUs (AMD EPYC), summing to 3.3 min.", "r²SCAN single point, 8 runs: from 9 s (12 atoms, 72 k-points) to 46 s (36 atoms, 16 k-points, cell with vacuum) on 4 vCPUs (AMD EPYC), summing to 3.2 min.", "r²SCAN single point, 8 runs (cell with vacuum): from 10 s (36 atoms, 6 k-points) to 36 s (60 atoms, 12 k-points) on 16 vCPUs (AMD EPYC), summing to 3.4 min.", "r²SCAN single point with band energies, 4 runs (cell with vacuum): from 53 s (36 atoms, 16 k-points, bands at 28 k-points) to 1.9 min (72 atoms, 8 k-points, bands at 18 k-points) on 16 vCPUs (AMD EPYC), summing to 5.5 min.", "r²SCAN single point with band energies, 2 runs (12 atoms, bands at 1 k-point): 6 s (54 k-points) and 6 s (32 k-points) on 4 vCPUs (AMD EPYC).", "HSE06 single point with band energies (12 atoms, 54 k-points, bands at 1 k-point): 16 s on 16 vCPUs (AMD EPYC).", "HSE06 single point, 4 runs (cell with vacuum): from 27 s (24 atoms, 9 k-points) to 66 s (48 atoms, 3 k-points) on 16 vCPUs (AMD EPYC), summing to 3.5 min.", "Together these used 7.4 vCPU-hours.", "These runs were for 4 cuts of its faces together."]}}